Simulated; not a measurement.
{"formula": "LuC2", "space_group": "I4/mmm", "property": "relaxed structure and ground state", "method": {"name": "HSEsol", "program": "dft", "in_general": "The crystal is relaxed with density functional theory in a plane-wave PAW code, using HSEsol, a hybrid of PBEsol with a quarter of exact exchange at short range, with spin. DFT starts from a learned potential's guess (PET-MAD or PET-OMat) where that lies near the starting structure, and from the starting structure too where the guess goes far. A few collinear magnetic orders are tried wherever a moment survives, and the relaxation keeps the starting symmetry unless such an order lowers it. All this is at 0 K, for perfectly ordered crystals, without zero-point energy, spin–orbit coupling, a Hubbard U or long-range dispersion forces. Here r²SCAN relaxes each crystal first and searches its magnetic orders. HSEsol then relaxes it again on a coarser k-mesh, and its energy is corrected to the usual mesh by the change that r²SCAN shows between the two. In HSE06, where we tested it, that leaves an error of about 2 meV per atom in an insulator, and up to 20 in a metal. Where both functionals give a crystal no moments and a gap of over 0.15 eV, and r²SCAN shows that the coarser mesh displaces its structure, that is corrected in the same way.", "caveats": ["HSEsol keeps HSE06's screening length, which HSE06's authors chose partly by its agreement with 13 solids' measured band gaps."]}, "notes": ["HSEsol began from r²SCAN's result, and ran on a coarser k-mesh. Its energy is corrected to the usual mesh by the change that r²SCAN shows between the two, which in a metal leaves it uncertain by 5 to 20 meV per atom."], "structure": {"cell": {"a": 3.537, "c": 5.995}, "sites": [["Lu", "2a", 0, 0, 0], ["C", "4e", 0, 0, 0.3923]], "relaxed_in": "HSEsol", "starting_structure": "a calculated one from the Materials Project", "before_relaxation": {"space_group": "I4/mmm", "cell": {"a": 3.566, "c": 6.058}, "sites": [["Lu", "2a", 0, 0, 0], ["C", "4e", 0, 0, 0.3921]]}}, "values": {"volume_Å3_per_atom": 12.5, "density_g_per_cm3": 8.81, "formation_energy_eV_per_atom": -0.197, "band_gap_eV": 0.0, "magnetic_order": "none"}, "notes_on_the_results": {"notes": ["Relaxed LuC₂: space group I4/mmm, 3 atoms in the primitive cell, 12.50 Å³ per atom, 8.81 g/cm³", "Neighbours: Lu has 10 C (2 at 2.35 and 8 at 2.58 Å) and 4 Lu at 3.54 Å. C has 1 C at 1.29 Å and 5 Lu (1 at 2.35 and 4 at 2.58 Å).", "Formation energy: −0.197 eV per atom, from hcp Lu (space group P6_3/mmc, ferromagnetic in the lowest state that our search found in HSEsol, unlike the real metal) and graphite (space group P6_3/mmc).", "Magnetism: no moments. No lower state with moments came from a search in r²SCAN.", "r²SCAN had relaxed the crystal to 12.70 Å³ per atom.", "Band gap (HSEsol): none, so it is a metal."]}, "run_times": {"this_calculation": ["r²SCAN single point, 6 runs (3 atoms): from 4 s (245 k-points, spin-polarised) to 10 s (5,488 k-points) on 4 vCPUs (AMD EPYC), summing to 36 s.", "r²SCAN relaxation (3 atoms, 972 k-points, 5 steps): 8 s on 4 vCPUs (AMD EPYC).", "r²SCAN relaxation (3 atoms, 5,488 k-points, 6 steps): 9 s on 16 vCPUs (AMD EPYC).", "HSEsol relaxation (3 atoms, 600 k-points, 4 steps): 88 s on 16 vCPUs (AMD EPYC).", "Together these used 29 vCPU-minutes."]}}